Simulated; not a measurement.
{"formula": "NbOCl3", "space_group": "P-42_1m", "property": "Seebeck coefficient against doping and temperature", "of": {"carriers": "electrons"}, "method": {"name": "Boltzmann equation at a constant relaxation time, on HSE06's bands with spin–orbit coupling, as our own script fitted them to its levels and r²SCAN's", "program": "The DFT code and BoltzTraP2 26.3.1", "known_error": "In our only tests with gaps over 1 eV in r²SCAN, on three oxides and TiCoSb, whose gaps reach 2.2 eV, it fell short of all 14 measured coefficients, typically by a third."}, "notes": ["BoltzTraP2 interpolated the bands from 66 k-points that symmetry leaves distinct, and misses further points near the edges by about 4 meV.", "Each mass is that of one parabolic band with as many electrons and the same conductivity or Seebeck coefficient.", "The values without an axis are for grains of all orientations side by side.", "While one sign of carrier conducts, the coefficient depends on how the relaxation time changes with energy, and not on its length. The second set of values has scattering in proportion to the density of states, which in doped crystals missed measurements by more, nearly always falling short, and sometimes had the wrong sign.", "Doping only moves the Fermi level in the static crystal's bands, which is crude at 10²¹ per cm³. Phonon drag and polarons are left out, and whether the crystal can be so doped or so heated isn't calculated.", "The remaining notes are on the crystal's structure and ground state.", "The gap of a halide in r²SCAN+rVV10 is typically 25 to 35% too narrow, by our tests."], "caution": "Some of these results are doubtful; see the notes after them.", "values": {"net_doping_per_cm3": [1e+18, 1e+19, 1e+20, 1e+21], "seebeck_coefficient_microvolt_per_K": {"300 K": [-772, -574, -376, -183], "600 K": [-866, -668, -470, -276], "900 K": [-913, -715, -517, -320]}, "seebeck_coefficient_with_scattering_by_density_of_states_microvolt_per_K": {"300 K": [-748, -549, -352, -166], "600 K": [-880, -682, -485, -297], "900 K": [-961, -764, -567, -373]}, "seebeck_coefficient_by_axis_microvolt_per_K": {"a": {"300 K": [-761, -562, -365, -176], "600 K": [-851, -652, -454, -260], "900 K": [-875, -676, -478, -279]}, "c": {"300 K": [-784, -585, -387, -191], "600 K": [-880, -682, -484, -291], "900 K": [-940, -743, -545, -349]}}, "conductivity_over_relaxation_time_1e18_per_ohm_m_s": {"300 K": [0.0019, 0.019, 0.18, 1.7], "600 K": [0.0016, 0.016, 0.16, 1.5], "900 K": [0.0016, 0.016, 0.16, 1.6]}, "conductivity_over_relaxation_time_by_axis_1e18_per_ohm_m_s": {"a": {"300 K": [0.0015, 0.015, 0.14, 1.3], "600 K": [0.0011, 0.011, 0.11, 1.1], "900 K": [0.001, 0.01, 0.1, 1.0]}, "c": {"300 K": [0.0027, 0.027, 0.27, 2.5], "600 K": [0.0024, 0.024, 0.24, 2.4], "900 K": [0.0027, 0.028, 0.28, 2.8]}}, "fermi_level_above_the_conduction_band_bottom_eV": {"300 K": [-0.18, -0.12, -0.06, 0.0], "600 K": [-0.41, -0.29, -0.17, -0.05], "900 K": [-0.65, -0.47, -0.29, -0.11]}, "conductivity_mass_in_electron_masses": {"300 K": [15, 15, 15, 17], "600 K": [18, 18, 18, 18], "900 K": [18, 18, 18, 18]}, "seebeck_mass_in_electron_masses": {"300 K": [8.6, 8.6, 8.6, 8.3], "600 K": [8.9, 9.0, 9.0, 9.1], "900 K": [8.6, 8.6, 8.6, 8.6]}, "highest_power_factor_over_relaxation_time_1e10_W_per_m_K2_s": {"300 K": 5.6, "600 K": 12, "900 K": 16}, "doping_at_that_power_factor_per_cm3": {"300 K": 1e+21, "600 K": 1e+21, "900 K": 1e+21}, "seebeck_coefficient_at_that_power_factor_microvolt_per_K": {"300 K": -183, "600 K": -276, "900 K": -320}, "gap_of_these_bands_eV": 4.04}, "structure": {"cell": {"a": 10.84, "c": 3.879}, "sites": [["Nb", "4e", 0.1276, 0.6276, 0.2025], ["O", "4e", 0.1154, 0.6154, 0.746], ["Cl", "4e", 0.3939, 0.8939, 0.7393], ["Cl", "8f", 0.107, 0.8363, 0.2532]], "relaxed_in": "r²SCAN+rVV10", "starting_structure": "a measured one from the Crystallography Open Database"}, "ground_state": {"method": "r²SCAN+rVV10", "program": "dft", "energy_above_hull_meV_per_atom": 0, "magnetic_order": "none"}, "notes_on_the_results": {"notes": ["The electrons are so heavy that they may hop rather than move in bands, which the calculation assumes.", "The bands are r²SCAN's, corrected by a fit to HSE06's own levels at 48 k-points. Near the edges the fit misses a point that is left out of it by about 9 meV, on average.", "The bands have a gap of 4.04 eV, against a gap of 3.15 eV in r²SCAN with spin–orbit coupling.", "Within 0.3 eV of their bottom, the conduction bands have minima at Γ (one valley), at X (2 valleys, 0.03 eV higher), at Γ (one valley, in one spin–orbit branch, 0.08 eV higher), at Γ (one valley, 0.12 eV higher) and further off at other points. Near the valence band's top the fit misses one of HSE06's own levels by 68 meV. Valleys with a barrier of under 15 meV between them count as one. Where the coupling parts the spins, a valley that is named for a point may lie beside it.", "The highest power factor is sought among the dopings of 10¹⁷ to 10²¹ per cm³ that give the coefficient the carriers' own sign, and leave the Fermi level within 0.5 eV of the gap. At 300, 600 and 900 K it is still rising at one of those limits."]}, "run_times": {"this_property": ["r²SCAN single point, 2 runs (20 atoms): 19 s (24 k-points) and 24 s (80 k-points) on 4 vCPUs (AMD EPYC).", "r²SCAN single point with band energies, 3 runs (20 atoms, 24 k-points): from 12 s (bands at 35 k-points) to 12 s (bands at 26 k-points) on 16 vCPUs (AMD EPYC), summing to 36 s.", "r²SCAN single point with band energies (20 atoms, 24 k-points, bands at 15 k-points): 22 s on 4 vCPUs (AMD EPYC).", "r²SCAN+SOC single point with band energies, 5 runs (20 atoms, 24 k-points): from 9 s (bands at 4 k-points) to 80 s (bands at 70 k-points) on 16 vCPUs, summing to 3.6 min.", "Gaussian-process model of a hybrid's correction to the bands, 4 runs: 1 to 3 s each on 4 vCPUs (Intel Xeon), summing to 7 s.", "HSE06+SOC single point with band energies, 4 runs (20 atoms, 12 k-points, light settings): from 2.0 min to 2.6 min (both of those: bands at 9 k-points) on 32 vCPUs (AMD EPYC), summing to 9.4 min.", "BoltzTraP2, band interpolation and Boltzmann transport (20 atoms, 68 bands, 66 irreducible k-points): 7 s on 4 vCPUs (AMD EPYC).", "BoltzTraP2, band interpolation and search for valleys (20 atoms, 68 bands, 66 irreducible k-points): 3 s on 4 vCPUs (Intel Xeon).", "Together these used 6.2 vCPU-hours."]}}